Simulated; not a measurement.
{"formula": "La3CoSi3", "space_group": "C2/m", "property": "orbital make-up of the electronic states", "method": {"name": "r²SCAN, with Löwdin's projections of the states", "program": "our DFT code", "known_error": "In our tests on 61 crystals, our DFT code and VASP agreed within 0.05 eV on a centre and 1 point on a share nine times in ten, but another choice of orbitals often changes a share by 10 to 60% of itself, and typically moves a centre by 0.1 eV, or by 0.3 for an early metal's d and 0.7 for a metal's p."}, "notes": ["Our DFT code projects the states on free atoms' orbitals, made orthogonal by Löwdin's method, and our own script averages over energy, so counts and shares are approximate.", "A shell's centre is the mean energy of the middle 80% of its filled states, over all its element's atoms, and its marks are the means around their 10% and 90% points. Its count includes its share of the bonds, so a formally empty shell has one too.", "Energies are from the Fermi level, and states are counted down to −12 eV, or −17 for La 5d and Si 3p. A shell may have gaps between its marks, so its centre is a mean and needn't be a level. Weight in a distant band can pull a mark far out, and the centre too.", "Densities of states are of both spins, and are converged to about 5%, except beside narrow peaks and in dips. Those at the Fermi level are averaged over about 0.1 eV, so beside a steep edge they take in its tail.", "The rest of the states lies in shells that aren't named, such as most elements' outer s, or in no orbital, as between the atoms. Most metals' empty p shells aren't projected on, so their neighbours' counts and shares take in part of that weight.", "The d shell of La is wide enough to take in part of the neighbours' states, so its weight in the filled states and at the Fermi level can be too high.", "The f shell of La is empty in the free atom, so its count is mixed in from other states, and its weight in the filled states and at the Fermi level depends much on the projection.", "The remaining notes are on the crystal's structure and ground state.", "r²SCAN puts the magnetic metals Cr, Fe and Co too low in energy beside many of their compounds, so one that has been made can seem unstable, most of all where that element is among its competing phases.", "r²SCAN can give a metal moments that are too large, or that the real one lacks, and can choose the wrong order."], "values": {"filled_shells": {"La 5d": {"electrons_per_atom": 2.3, "centre_eV": -2.02, "lower_mark_eV": -6.7, "upper_mark_eV": -0.3}, "La 4f": {"electrons_per_atom": 0.1, "centre_eV": -1.55, "lower_mark_eV": -4.7, "upper_mark_eV": -0.2}, "Co 3d": {"electrons_per_atom": 7.8, "centre_eV": -2.06, "lower_mark_eV": -3.4, "upper_mark_eV": -0.6}, "Si 3p": {"electrons_per_atom": 2.9, "centre_eV": -2.46, "lower_mark_eV": -5.4, "upper_mark_eV": -0.8}}, "states_at_the_fermi_level_per_eV_per_atom": 0.53, "mean_states_per_eV_per_atom_in_ranges_from_the_fermi_level": {"−1.5 to 0 eV": 0.8, "−0.3 to 0 eV": 0.63, "0 to 0.3 eV": 0.46, "0 to 1.5 eV": 0.71}, "shares_at_the_fermi_level_percent": {"La 5d": 52, "Si 3p": 18, "Co 3d": 16, "La 4f": 5, "the rest": 9}, "states_at_the_fermi_level_per_eV_per_atom_of_its_element": {"La 5d": 0.64, "La 4f": 0.063, "Co 3d": 0.59, "Si 3p": 0.22}}, "structure": {"cell": {"a": 11.485, "b": 4.335, "c": 14.144, "beta": 111.78}, "sites": [["La", "4i", 0.0285, 0, 0.3862], ["La", "4i", 0.1055, 0, 0.9202], ["La", "4i", 0.2499, 0, 0.2262], ["Co", "4i", 0.2634, 0, 0.5902], ["Si", "4i", 0.3287, 0, 0.4528], ["Si", "4i", 0.4017, 0, 0.9234], ["Si", "4i", 0.4365, 0, 0.757]], "relaxed_in": "r²SCAN", "starting_structure": "a guess, made by putting other elements into a known structure and scaling its cell"}, "ground_state": {"method": "r²SCAN", "program": "our DFT code", "energy_above_hull_meV_per_atom": 64, "magnetic_order": "antiferromagnetic"}, "notes_on_the_results": {"notes": ["Within 1.5 eV of the Fermi level the density of states, per eV and atom and averaged over about 0.1 eV, is highest (1.01) at −0.60 eV. Within 1.5 eV of the Fermi level it is lowest (0.44) at +0.20 eV."]}, "run_times": {"this_property": ["Our DFT code, r²SCAN single point with density of states, with its SCF unconverged (28 atoms, 96 k-points, 525-point k-mesh for the density of states, spin-polarised): 3.8 min on 16 vCPUs (AMD EPYC).", "Our DFT code, r²SCAN single point with density of states (28 atoms, 96 k-points, 525-point k-mesh for the density of states, spin-polarised): 4.7 min on 32 vCPUs (AMD EPYC).", "Together these used 3.5 vCPU-hours."]}}